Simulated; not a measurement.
{"formula": "Mg4IrPdGe2", "space_group": "P-6m2", "property": "Mössbauer parameters", "of": {"nucleus": "193Ir"}, "method": {"name": "r²SCAN", "program": "dft", "known_error": "These runs use's own PAW data, which differ from the ground state's."}, "notes": ["Spin–orbit coupling is left out, which can move the gradients at and beside Ir. In our tests it moved some heavy elements' by next to nothing, and Bi's in Bi₂Se₃ by over half."], "structure": {"cell": {"a": 4.328, "c": 8.626}, "sites": [["Mg", "2g", 0, 0, 0.3297], ["Mg", "2h", "1/3", "2/3", 0.1615], ["Ir", "1a", 0, 0, 0], ["Pd", "1d", "1/3", "2/3", 0.5], ["Ge", "1e", "2/3", "1/3", 0], ["Ge", "1f", "2/3", "1/3", 0.5]], "relaxed_in": "r²SCAN", "starting_structure": "a calculated one from the Open Quantum Materials Database"}, "values": {"sites": {"Ir": {"isomer_shift_mm_per_s": 0.25, "quadrupole_splitting_mm_per_s": 0.74, "Vzz_1e21_V_per_m2": 4.82, "asymmetry": 0, "Vzz_axis": "along c"}}}, "ground_state": {"method": "r²SCAN", "program": "dft", "energy_above_hull_meV_per_atom": 22, "magnetic_order": "none"}, "notes_on_the_results": {"notes": ["The parameters are for atoms at rest. Velocities are for the γ ray of 73 keV. The splitting has the sign of eQVzz, for the ground level's tabulated quadrupole moment Q of +751 mb (Stone, IAEA, INDC(NDS)-0833, 2021).", "At Ir, a coarser mesh of k-points changes the quadrupole splitting by 0.15 mm/s.", "By Löwdin's projections in the DFT code, Ir's d orbitals hold 8.47 electrons, and dxy + dx²−y² − (dxz + dyz)/2 − dz² is −0.05, with z along the axis of Vzz. These counts move charge from anions to cations, so they compare only between sites with like neighbours, and to about 0.03 electron. A positive imbalance makes Vzz more positive, but uneven p orbitals, which aren't counted, often outweigh it.", "The isomer shift is against Ir metal, from the density at the nucleus by a straight line that is fitted to the measured shifts of 7 sites. So few sites make the known error itself unsure, and five of them are complex ions, which we calculated in salts of our own choice."]}, "run_times": {"this_property": ["r²SCAN single point with electric field gradients (8 atoms, 3,610 k-points): 2.1 min on 4 vCPUs (Intel Xeon).", "r²SCAN single point with electric field gradients on a coarser k-mesh as a check (8 atoms, 1,800 k-points): 42 s on 4 vCPUs (Intel Xeon).", "r²SCAN single point (8 atoms, 864 k-points): 29 s on 4 vCPUs (AMD EPYC).", "Together these used 13 vCPU-minutes."]}}